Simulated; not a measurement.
{"formula": "ScPdSb", "space_group": "F-43m", "property": "lattice thermal conductivity", "of": {"temperature_K": 300}, "method": {"name": "the phonons' Boltzmann equation with three-phonon, four-phonon and isotope scattering, and wave-like tunnelling between branches, on forces from r²SCAN", "program": "The DFT code, phono3py 4.13 and FourPhonon 1.3, with our own scripts for the force constants", "known_error": "In our test of r²SCAN near 300 K on 44 crystals that are bonded in three dimensions, it lay typically 13% above single crystals' measured values and 50% above polycrystals', and one in ten was off by a factor of 2."}, "notes": ["The crystal is taken as perfectly ordered, and any mixing of its elements on one kind of site, as in a solid solution, would usually lower the conductivity, and greatly if their masses differ widely.", "The conductivity is a mean over directions, for the perfect lattice as it is at 0 K, whether or not that survives to this temperature.", "The force constants were fitted to the forces in 78 randomly displaced supercells, with Born charges found by perturbation theory with r²SCAN.", "The strongest bonds set the cubic forces' share, which says little of a loosely held atom.", "The carriers' medians are weighted by the heat that each mode carries, and that of the free path needn't be the product of the other two. These medians follow whichever modes still carry the heat, so more scattering can raise them.", "Branches are counted from the lowest at each wavevector.", "The phonons' mesh has 4,913 wavevectors, and a listed mode's share of the heat is that of all its equivalent wavevectors together. The modes nearest Γ also stand for the longer waves that the mesh misses, so their shares, and those of the lowest frequencies, depend on the mesh.", "The grains' walls are taken to scatter every phonon.", "Wavevectors q are in the reciprocal axes of the conventional cell.", "The values leave out spin–orbit coupling."], "caution": "The crystal's structure or ground state is in some doubt; see the notes after the results.", "values": {"conductivity_W_per_m_K": 13, "isotopically_pure_conductivity_W_per_m_K": 14, "conductivity_in_100_nm_grains_W_per_m_K": 7.5, "frequency_below_which_heat_is_carried_in_100_nm_grains_cm-1": {"50%": 81, "90%": 150}, "percent_of_heat_by_the_lowest_three_branches_in_100_nm_grains": 86, "lattice_thermal_diffusivity_mm2_per_s": 7.1, "isochoric_heat_capacity_MJ_per_m3_K": 1.85, "heat_carriers": {"median_free_path_nm": 60, "median_speed_km_per_s": 2.4, "median_lifetime_ps": 22, "percent_of_heat_capacity_that_carries_half_the_heat": 2.4}, "frequency_below_which_heat_is_carried_cm-1": {"50%": 65, "90%": 117}, "percent_of_heat_by_frequency_cm-1": {"0 to 20": 7, "20 to 40": 19, "40 to 60": 19, "60 to 80": 20, "80 to 100": 17, "100 to 120": 9, "120 to 140": 2, "140 to 160": 3, "over 160": 4}, "percent_of_heat_by_branch": {"1": 27, "2": 30, "3": 35, "4": 3, "5": 1, "6": 2, "7 to 9": 2}, "modes_that_carry_the_most_heat": [{"branch": 3, "at": "q = (1/17, 1/17, 1/17)", "equivalent_wavevectors": 8, "frequency_cm-1": 27, "speed_km_per_s": 5.0, "lifetime_ps": 150, "percent_of_heat": 5.5}, {"branch": 3, "at": "q = (2/17, 0, 0)", "equivalent_wavevectors": 6, "frequency_cm-1": 29, "speed_km_per_s": 4.7, "lifetime_ps": 140, "percent_of_heat": 3.1}, {"branch": 3, "at": "q = (3/17, 1/17, 1/17)", "equivalent_wavevectors": 24, "frequency_cm-1": 50, "speed_km_per_s": 4.6, "lifetime_ps": 44, "percent_of_heat": 3.0}, {"branch": 3, "at": "q = (2/17, 2/17, 0)", "equivalent_wavevectors": 12, "frequency_cm-1": 43, "speed_km_per_s": 4.7, "lifetime_ps": 62, "percent_of_heat": 2.4}, {"branch": 1, "at": "q = (1/17, 1/17, 1/17)", "equivalent_wavevectors": 8, "frequency_cm-1": 13, "speed_km_per_s": 2.5, "lifetime_ps": 190, "percent_of_heat": 1.7}, {"branch": 2, "at": "q = (1/17, 1/17, 1/17)", "equivalent_wavevectors": 8, "frequency_cm-1": 13, "speed_km_per_s": 2.5, "lifetime_ps": 190, "percent_of_heat": 1.7}, {"branch": 3, "at": "q = (3/17, 3/17, 1/17)", "equivalent_wavevectors": 24, "frequency_cm-1": 65, "speed_km_per_s": 4.4, "lifetime_ps": 32, "percent_of_heat": 1.7}, {"branch": 3, "at": "q = (4/17, 2/17, 0)", "equivalent_wavevectors": 24, "frequency_cm-1": 65, "speed_km_per_s": 4.3, "lifetime_ps": 31, "percent_of_heat": 1.6}], "heat_capacity_weighted_anharmonic_linewidth_percent_of_frequency": 0.47, "cubic_forces_at_classical_thermal_displacements_percent_of_harmonic": 16, "four_phonon_percent_of_heat_carrying_phonons_scattering": 6, "tunnelling_percent_of_conductivity": 0}, "structure": {"cell": {"a": 6.342}, "sites": [["Sc", "4a", 0, 0, 0], ["Pd", "4c", 0.25, 0.25, 0.25], ["Sb", "4b", 0.5, 0.5, 0.5]], "relaxed_in": "r²SCAN", "starting_structure": "a calculated one from the Materials Project"}, "ground_state": {"method": "r²SCAN", "program": "dft", "energy_above_hull_meV_per_atom": 0, "magnetic_order": "none"}, "notes_on_the_results": {"notes": ["The conductivity would be 7% higher without four-phonon scattering, and 2% lower in the relaxation-time approximation.", "Our own correction for the longest sound waves, which phono3py's mesh samples poorly, gives 8% of the conductivity.", "By the fitted force constants, the lowest optical mode at Γ is 168 cm⁻¹, with 50% of its kinetic energy on Pd and 50% on Sb; and the lowest mode of the waves that double the cell, at L, is 80 cm⁻¹, moving the atoms mostly across the wavevector, with 55% of its kinetic energy on Pd and 37% on Sb.", "A separate calculation of its harmonic spectrum, by frozen waves, found no imaginary mode at its own wavevectors.", "The remaining notes are on the crystal's structure and ground state.", "Without spin–orbit coupling, a narrow gap in r²SCAN of a compound of Sb, Te, Hg or Tl can be too wide as well as too narrow."]}, "run_times": {"this_property": ["Drawing of randomly displaced supercells: 1 s on 4 vCPUs (AMD EPYC).", "r²SCAN single point, 82 runs: from 10 s (18 atoms, 48 k-points) to 61 s (30 atoms, 80 k-points) on 16 vCPUs (AMD EPYC), summing to 34 min.", "r²SCAN DFPT permittivity and Born charges with their ground state (3 atoms, 7×7×7 k-mesh, further k-points of its own for the field's response): 20 s on 4 vCPUs (AMD EPYC).", "phono3py and FourPhonon, phonon Boltzmann transport with three-phonon scattering and randomly sampled four-phonon processes, after a fit of force constants to given forces (3 atoms, 4,913 three-phonon q-points): 95 s on 16 vCPUs (AMD EPYC).", "Together these used 9.4 vCPU-hours."]}}